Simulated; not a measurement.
{"formula": "Ag2GaGeS4", "space_group": "I-4", "property": "magnetic ground state among collinear orders", "method": {"name": "r²SCAN", "program": "dft", "known_error": "On metals with no moment on V to Ni or in an f shell in our tests, it told rightly whether a magnet has a net moment or is an antiferromagnet in 4 of 7, gave moments to 7 of 18 that have no magnetic order, and made weak magnets' moments several times too large. Its competing phases and elements may have used any of our builds. Put on one zero, their energies agreed within 0.13 meV per atom in nine of ten, but about one magnetic run in fifty ended in another state."}, "notes": ["The moments are spins alone, and a site's is that within a sphere whose radius is about 0.4 of its atom's shortest bond.", "The polarisation is averaged over about 0.1 eV."], "caution": "Some of these results are doubtful; see the notes after them.", "values": {"magnetic_order": "ferromagnetic", "kind_of_order_is_decided_in_this_method": false, "net_moment_μB_per_formula_unit": 0.88, "magnetisation_T": 0.057, "site_moments_μB": {"Ge": 0.14, "S": 0.11}, "spin_polarisation_at_fermi_level_percent": 35, "list_of_orders": [{"order": "parallel spins", "energy_meV_per_magnetic_atom": 0}, {"order": "no moments", "energy_meV_per_magnetic_atom": 2.5}]}, "structure": {"cell": {"a": 5.771, "c": 10.85}, "sites": [["Ag", "2a", 0, 0, 0], ["Ag", "2c", 0, 0.5, 0.25], ["Ga", "2b", 0, 0, 0.5], ["Ge", "2d", 0, 0.5, 0.75], ["S", "8g", 0.221, 0.2397, 0.6209]], "relaxed_in": "r²SCAN", "starting_structure": "a calculated one from the Alexandria database"}, "ground_state": {"method": "r²SCAN", "program": "dft", "energy_above_hull_meV_per_atom": 112}, "notes_on_the_results": {"notes": ["By their coarse meshes of k-points, the list's energies can be several meV off.", "In a separate calculation of its elastic constants at 0 K, a strain lowered the structure's energy, so it came out mechanically unstable. These values are for it undistorted.", "The magnetic order is undecided, since the lowest states are too close to rank with confidence. One of them has no moments, and the values are for another. DFT often gives a metal weak moments that the real one lacks, so this one's may not be real.", "No state is clearly lower than this one, of those found from four collinear starts. The list's distances and energies, per Ge or S atom, are from rougher runs with fewer k-points, on the structure relaxed from parallel spins. With the two compared states relaxed and with the full k-points, the best other state lies 2.9 meV per Ge or S atom higher. One rougher run, whose opposed spins are slight within the atomic spheres, ended 1.4 meV per Ge or S atom below parallel spins, and isn't counted among the other states.", "The majority spin has a gap of 1.12 eV, with the Fermi level within 0.05 eV of its lower edge."]}}